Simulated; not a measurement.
{"formula": "VF4", "space_group": "P2_1/c", "property": "core-level shift in X-ray photoemission", "of": {"line": "V 2p", "reference": "vanadium, in space group 229"}, "method": {"name": "r²SCAN without a U or spin–orbit coupling, with a core electron taken out of one atom in a supercell of 60 atoms, and the valence electrons relaxed (ΔSCF). Our own script subtracts the reference crystal's result", "program": "VASP 6.6.1, with our DFT code and pydefect 0.10.1 for a charged supercell's images", "known_error": "Our only tests on magnets were ten lines of Fe, Co, Ni, NiO, Co₃Sn₂S₂, CuBi₂O₄ and VN (to which r²SCAN gives moments), of which divalent Cu's lay 1.5 eV below the measured one, and the others from 0.7 below to 0.4 above, while in ionic oxides without moments most lines were about 1 eV too high."}, "notes": ["The hole leaves the supercell charged. The screening part includes a correction of +0.79 eV for its periodic images, with the electrons' permittivity of 2.8 to 3.0 that our DFT code gives in PBEsol+U.", "Counted from the valence band's top, as the known error's measurements of such crystals are too, a shift tells as much of that top as of the atom's charge. Counted from the Fermi level, as most spectra are, the line would lie higher by up to that top's real distance from the conduction band. The top is r²SCAN's, whose error differs between kinds of state, so a small shift between two crystals with unlike tops may be the functional's.", "A positive shift is a higher binding energy than the reference's. The initial-state part is from the level's depth in the ground state, and the screening part is positive where the hole is screened less well than in the reference. Satellites, vibrations and surfaces are left out.", "The level's depth is from the crystal's own cell, and the screening part from two runs of the supercell with the same settings, with the hole and without. There the hole's atom is a species of its own, and the others may have softer PAW files.", "The reference was calculated at its measured structure.", "The remaining notes are on the crystal's structure and ground state.", "In our tests on five chlorides and bromides, the gap in r²SCAN with a U was up to 1.5 eV too narrow. We have tested no fluoride, whose gap may be several eV too narrow.", "r²SCAN+U+rVV10 can choose the wrong magnetic order, or give one to a crystal that really has none.", "A U can give moments to a compound with one d electron that really has none, as it does the metal SrVO₃, and VO₂, whose ions really pair."], "caution": "Some of these results are doubtful; see the notes after them.", "structure": {"cell": {"a": 5.201, "b": 4.931, "c": 5.333, "beta": 118.1}, "sites": [["V", "2a", 0, 0, 0], ["F", "4e", 0.1055, 0.1879, 0.3516], ["F", "4e", 0.3507, 0.625, 0.6357]], "relaxed_in": "r²SCAN+U+rVV10 (U = 1 eV on V)", "starting_structure": "a measured one from the Crystallography Open Database"}, "values": {"binding_energy_shift_eV": null, "counted_from": "the valence band's top", "reference_counted_from": "the Fermi level"}, "ground_state": {"method": "r²SCAN+U+rVV10", "program": "our DFT code", "energy_above_hull_meV_per_atom": 0, "magnetic_order": "antiferromagnetic"}, "notes_on_the_results": {"notes": ["Without any hole, VASP's electrons ended with other moments or a much narrower gap, and so not in the crystal's own state. These numbers are that other state's, and aren't counted as this crystal's values.", "These are the figures that aren't counted. V: 515.22 eV, which is 3.12 higher than in vanadium: +1.87 from the level's depth in the ground state, and +1.25 from the screening of the hole.", "The spins were started in the crystal's antiferromagnetic order, but without its U. The reference, vanadium, is calculated with no moments allowed, so any shift includes what the moments themselves do. The calculated moment on V, if it is real, would split the line into a multiplet. That is left out, since the level is averaged over both spins, so a spectrum's tallest peak may lie elsewhere.", "In r²SCAN, whose gaps are usually too narrow, the hole pulls an empty level down to the valence band, and 0.5 electrons fall into it. That makes the energy less sure than usual. If a real hole does so too, its line has satellites, and this is the energy of its best screened part.", "The remaining notes are on the crystal's structure and ground state.", "Its volume ends 6% smaller than in the measured structure from which it began. The calculation leaves out thermal and zero-point expansion."]}, "run_times": {"this_property": ["Our DFT code, PBEsol+U DFPT permittivity and Born charges with their ground state (10 atoms, 144 k-points, further k-points of its own for the field's response, spin-polarised): 21 s on 16 vCPUs (AMD EPYC).", "pydefect, image-charge correction: 2 s on 4 vCPUs (AMD EPYC).", "Its runs, timed or not, include those on its reference."]}}